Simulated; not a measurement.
{"formula": "HfPd7Ga2", "space_group": "I4/mmm", "property": "Bader charges", "method": {"name": "r²SCAN, with Bader's analysis of the density", "program": "our DFT code", "known_error": "In our tests on over 100 crystals, our DFT code's and VASP's mean charges of an element differed by 0.01 e in the median, and by about 0.3 e at most, in perchlorates, where our DFT code's match a calculation with all the electrons."}, "notes": ["Sites are numbered by element in the order of the structure's list, and are given only where an element's atoms differ by 0.05 e or more.", "A Bader charge is not an oxidation state: in a salt it's usually smaller, and in an alloy it also counts how the atoms share the space.", "Our own script averages the atoms' charges, and gives any maximum of the density on a bond between two like atoms of a non-metal or metalloid to those atoms.", "Electrons between the atoms, as in an electride, count as an atom's unless the density has a maximum there.", "The values leave out spin–orbit coupling."], "structure": {"cell": {"a": 4.035, "c": 19.756}, "sites": [["Hf", "2a", 0, 0, 0], ["Pd", "2b", 0, 0, 0.5], ["Pd", "4d", 0, 0.5, 0.25], ["Pd", "8g", 0, 0.5, 0.0983], ["Ga", "4e", 0, 0, 0.3251]], "relaxed_in": "r²SCAN", "starting_structure": "a calculated one from the Alexandria database"}, "values": {"mean_charges_e": {"Hf": 1.86, "Pd": -0.44, "Ga": 0.62}, "charges_of_unlike_sites_e": {"Pd1": -0.53, "Pd2": -0.33, "Pd3": -0.47}, "mean_basin_volumes_Å3": {"Hf": 12.5, "Pd": 17.9, "Ga": 11.7}}, "ground_state": {"method": "r²SCAN", "program": "our DFT code", "energy_above_hull_meV_per_atom": 52, "magnetic_order": "none"}, "run_times": {"this_property": ["Our DFT code, r²SCAN single point with Bader charges (10 atoms, 576 k-points): 30 s on 4 vCPUs (Intel Xeon)."]}}